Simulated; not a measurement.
{"formula": "Cd4Te3S", "space_group": "Pmm2", "property": "band gap", "method": {"name": "HSE06, without phonons or spin–orbit coupling, but for the values that name the coupling", "program": "dft", "known_error": "In our tests on 150 semiconductors to which it gave 1 to 4 eV, HSE06 missed the measured gap by 0.3 eV on average, and was up to about 1 eV too narrow in ionic ones."}, "notes": ["The change that spin–orbit coupling makes to the gap is from HSE06 made self-consistent with it.", "In our tests on 16 gaps under 4 eV, HSE06 with the coupling was 0.2 eV narrower than measured on average, and it can be 1 eV narrower in an ionic crystal."], "caution": "The crystal's structure or ground state is in some doubt; see the notes after the results.", "values": {"band_gap_eV": 1.35, "gap_type": "direct", "valence_top_at": "Γ", "conduction_bottom_at": "Γ", "least_direct_gap_eV": 1.35, "band_gap_with_spin_orbit_eV": 1.14, "least_direct_gap_with_spin_orbit_eV": 1.14}, "structure": {"cell": {"a": 4.493, "b": 9.017, "c": 6.305}, "sites": [["Cd", "1a", 0, 0, 0], ["Cd", "1b", 0, 0.5, 0.0561], ["Cd", "2h", 0.5, 0.2697, 0.4989], ["Te", "1c", 0.5, 0, 0.2673], ["Te", "2g", 0, 0.2628, 0.7653], ["S", "1d", 0.5, 0.5, 0.2623]], "relaxed_in": "r²SCAN+rVV10", "starting_structure": "a calculated one, made by putting other elements into a structure from the Materials Project or the Crystallography Open Database and relaxing it with the learned potential PET-OMat"}, "ground_state": {"method": "r²SCAN+rVV10", "program": "dft", "energy_above_hull_meV_per_atom": 21, "band_gap_eV": 0.93, "band_gap_with_spin_orbit_eV": 0.75, "magnetic_order": "none"}, "notes_on_the_results": {"notes": ["The remaining notes are on the crystal's structure and ground state.", "Another structure of this formula, one from Alexandria in space group Pmn2_1, lies 7 meV per atom below the crystal."]}, "run_times": {"this_property": ["HSE06 single point, 2 runs (8 atoms): 7 s (18 k-points) and 15 s (72 k-points) on 16 vCPUs (AMD EPYC).", "HSE06+SOC single point (8 atoms, 18 k-points): 76 s on 16 vCPUs (AMD EPYC).", "Together these used 26 vCPU-minutes."]}}